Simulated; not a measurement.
{"formula": "GaAl7N8", "space_group": "Cm", "property": "shifts of the vibrations at Γ with pressure", "method": {"name": "harmonic modes at Γ, from force constants by perturbation theory in r²SCAN, in cells with 2% less and more volume, with the shape and atoms relaxed", "program": "The DFT code, with our own scripts for the modes and their slopes", "known_error": "In our tests on 14 insulators without moments, half of 62 measured slopes, all under 10 cm⁻¹ per GPa, were met within 0.4, and nine in ten within 1.1."}, "notes": ["A Grüneisen parameter is −d ln ν/d ln V, and a slope is that times the frequency over the bulk modulus, both at zero pressure and 0 K.", "Polar modes are taken at their transverse frequencies.", "In our tests, two codes' Grüneisen parameters differed by up to 0.15 for lines above 170 cm⁻¹, and mostly by up to 0.4 for those from 90 to 150, and none under 90 was compared.", "The cell's angles change too, so the axes' changes needn't add up to the volume's.", "The remaining notes are on the crystal's structure and ground state.", "The gap in r²SCAN is typically 20 to 30% too narrow, by our tests."], "structure": {"cell": {"a": 10.018, "b": 6.231, "c": 7.364, "beta": 132.88}, "sites": [["Ga", "2a", 0, 0, 0], ["Al", "2a", 0.0854, 0, 0.6667], ["Al", "2a", 0.5012, 0, 0.0005], ["Al", "2a", 0.5827, 0, 0.666], ["Al", "4b", 0.2511, 0.2502, 0.5007], ["Al", "4b", 0.3348, 0.2494, 0.1681], ["N", "2a", 0.3109, 0, 0.0007], ["N", "2a", 0.3929, 0, 0.6667], ["N", "2a", 0.8053, 0, 1], ["N", "2a", 0.8928, 0, 0.6602], ["N", "4b", 0.0613, 0.2506, 0.5007], ["N", "4b", 0.1471, 0.2547, 0.1709]], "relaxed_in": "r²SCAN", "starting_structure": "an ordered model of a disordered alloy, made by putting other elements into a structure from the Materials Project or the Crystallography Open Database and relaxing it with the learned potential PET-OMat"}, "values": {"highest_mode_slope_cm-1_per_GPa": 4.0, "highest_mode_gruneisen_parameter": 1.11, "least_gruneisen_parameter_of_modes_from_50_cm-1": -0.18, "modes": [{"frequency_cm-1": 192, "symmetry": "A″", "allowed_in": "Raman and infrared", "gruneisen_parameter": -0.13, "slope_cm-1_per_GPa": -0.1, "kinetic_energy_and_motion": "Ga 54%, Al 29%, N 17%"}, {"frequency_cm-1": 204, "symmetry": "A′", "allowed_in": "Raman and infrared", "gruneisen_parameter": 0.03, "slope_cm-1_per_GPa": 0.0, "kinetic_energy_and_motion": "Ga 54%, Al 29%, N 17%"}, {"frequency_cm-1": 213, "symmetry": "A′", "allowed_in": "Raman and infrared", "gruneisen_parameter": 0.17, "slope_cm-1_per_GPa": 0.2, "kinetic_energy_and_motion": "Ga 63%, Al 24%"}, {"frequency_cm-1": 238, "symmetry": "A″", "allowed_in": "Raman and infrared", "gruneisen_parameter": -0.18, "slope_cm-1_per_GPa": -0.2, "kinetic_energy_and_motion": "Al 70%, N 29%"}, {"frequency_cm-1": 265, "symmetry": "A′", "allowed_in": "Raman and infrared", "gruneisen_parameter": 0.03, "slope_cm-1_per_GPa": 0.0, "kinetic_energy_and_motion": "Al 68%, N 25%"}, {"frequency_cm-1": 269, "symmetry": "A″", "allowed_in": "Raman and infrared", "gruneisen_parameter": -0.1, "slope_cm-1_per_GPa": -0.1, "kinetic_energy_and_motion": "Al 72%, N 25%"}, {"frequency_cm-1": 282, "symmetry": "A″", "allowed_in": "Raman and infrared", "gruneisen_parameter": -0.09, "slope_cm-1_per_GPa": -0.1, "kinetic_energy_and_motion": "Al 76%, N 24%"}, {"frequency_cm-1": 283, "symmetry": "A′", "allowed_in": "Raman and infrared", "gruneisen_parameter": -0.06, "slope_cm-1_per_GPa": -0.1, "kinetic_energy_and_motion": "Al 75%, N 24%"}, {"frequency_cm-1": 295, "symmetry": "A″", "allowed_in": "Raman and infrared", "gruneisen_parameter": 0.05, "slope_cm-1_per_GPa": 0.1, "kinetic_energy_and_motion": "Al 74%, N 24%"}, {"frequency_cm-1": 304, "symmetry": "A′", "allowed_in": "Raman and infrared", "gruneisen_parameter": 0.22, "slope_cm-1_per_GPa": 0.3, "kinetic_energy_and_motion": "Al 78%, N 21%"}, {"frequency_cm-1": 306, "symmetry": "A′", "allowed_in": "Raman and infrared", "gruneisen_parameter": 0.21, "slope_cm-1_per_GPa": 0.3, "kinetic_energy_and_motion": "Al 77%, N 22%"}, {"frequency_cm-1": 306, "symmetry": "A″", "allowed_in": "Raman and infrared", "gruneisen_parameter": 0.11, "slope_cm-1_per_GPa": 0.2, "kinetic_energy_and_motion": "Al 77%, N 23%"}, {"frequency_cm-1": 339, "symmetry": "A″", "allowed_in": "Raman and infrared", "gruneisen_parameter": 0.17, "slope_cm-1_per_GPa": 0.3, "kinetic_energy_and_motion": "Al 78%, N 20%"}, {"frequency_cm-1": 393, "symmetry": "A′", "allowed_in": "Raman and infrared", "gruneisen_parameter": 0.58, "slope_cm-1_per_GPa": 1.1, "kinetic_energy_and_motion": "Al 83%"}, {"frequency_cm-1": 471, "symmetry": "A′", "allowed_in": "Raman and infrared", "gruneisen_parameter": 0.89, "slope_cm-1_per_GPa": 2.0, "kinetic_energy_and_motion": "Al 66%, N 21%"}, {"frequency_cm-1": 511, "symmetry": "A′", "allowed_in": "Raman and infrared", "gruneisen_parameter": 0.91, "slope_cm-1_per_GPa": 2.2, "kinetic_energy_and_motion": "Al 71%, N 24%"}, {"frequency_cm-1": 514, "symmetry": "A″", "allowed_in": "Raman and infrared", "gruneisen_parameter": 1.06, "slope_cm-1_per_GPa": 2.6, "kinetic_energy_and_motion": "Al 60%, N 24%, Ga 16%"}, {"frequency_cm-1": 530, "symmetry": "A′", "allowed_in": "Raman and infrared", "gruneisen_parameter": 1.04, "slope_cm-1_per_GPa": 2.6, "kinetic_energy_and_motion": "Al 85%"}, {"frequency_cm-1": 562, "symmetry": "A′", "allowed_in": "Raman and infrared", "gruneisen_parameter": 1.17, "slope_cm-1_per_GPa": 3.1, "kinetic_energy_and_motion": "Al 80%, N 18%"}, {"frequency_cm-1": 570, "symmetry": "A′", "allowed_in": "Raman and infrared", "gruneisen_parameter": 1.15, "slope_cm-1_per_GPa": 3.1, "kinetic_energy_and_motion": "Al 91%"}, {"frequency_cm-1": 575, "symmetry": "A″", "allowed_in": "Raman and infrared", "gruneisen_parameter": 1.19, "slope_cm-1_per_GPa": 3.3, "kinetic_energy_and_motion": "Al 88%"}, {"frequency_cm-1": 611, "symmetry": "A′", "allowed_in": "Raman and infrared", "gruneisen_parameter": 1.34, "slope_cm-1_per_GPa": 3.9, "kinetic_energy_and_motion": "N 67%, Al 32%; stretches Al–N"}, {"frequency_cm-1": 622, "symmetry": "A′", "allowed_in": "Raman and infrared", "gruneisen_parameter": 1.47, "slope_cm-1_per_GPa": 4.4, "kinetic_energy_and_motion": "N 73%, Al 25%"}, {"frequency_cm-1": 630, "symmetry": "A″", "allowed_in": "Raman and infrared", "gruneisen_parameter": 1.5, "slope_cm-1_per_GPa": 4.5, "kinetic_energy_and_motion": "N 69%, Al 29%"}, {"frequency_cm-1": 641, "symmetry": "A′", "allowed_in": "Raman and infrared", "gruneisen_parameter": 1.48, "slope_cm-1_per_GPa": 4.5, "kinetic_energy_and_motion": "N 71%, Al 28%; stretches Al–N"}, {"frequency_cm-1": 657, "symmetry": "A′", "allowed_in": "Raman and infrared", "gruneisen_parameter": 1.52, "slope_cm-1_per_GPa": 4.8, "kinetic_energy_and_motion": "N 71%, Al 29%; stretches Al–N"}, {"frequency_cm-1": 658, "symmetry": "A″", "allowed_in": "Raman and infrared", "gruneisen_parameter": 1.64, "slope_cm-1_per_GPa": 5.2, "kinetic_energy_and_motion": "N 75%, Al 25%; stretches Al–N"}, {"frequency_cm-1": 661, "symmetry": "A″", "allowed_in": "Raman and infrared", "gruneisen_parameter": 1.59, "slope_cm-1_per_GPa": 5.0, "kinetic_energy_and_motion": "N 73%, Al 27%; stretches Al–N"}, {"frequency_cm-1": 662, "symmetry": "A′", "allowed_in": "Raman and infrared", "gruneisen_parameter": 1.43, "slope_cm-1_per_GPa": 4.5, "kinetic_energy_and_motion": "N 69%, Al 31%; stretches Al–N"}, {"frequency_cm-1": 665, "symmetry": "A″", "allowed_in": "Raman and infrared", "gruneisen_parameter": 1.58, "slope_cm-1_per_GPa": 5.0, "kinetic_energy_and_motion": "N 72%, Al 28%; stretches Al–N"}, {"frequency_cm-1": 668, "symmetry": "A′", "allowed_in": "Raman and infrared", "gruneisen_parameter": 1.62, "slope_cm-1_per_GPa": 5.2, "kinetic_energy_and_motion": "N 75%, Al 25%; stretches Al–N"}, {"frequency_cm-1": 672, "symmetry": "A′", "allowed_in": "Raman and infrared", "gruneisen_parameter": 1.42, "slope_cm-1_per_GPa": 4.6, "kinetic_energy_and_motion": "N 71%, Al 29%; stretches Al–N"}, {"frequency_cm-1": 673, "symmetry": "A″", "allowed_in": "Raman and infrared", "gruneisen_parameter": 1.4, "slope_cm-1_per_GPa": 4.5, "kinetic_energy_and_motion": "N 69%, Al 31%; stretches Al–N"}, {"frequency_cm-1": 676, "symmetry": "A′", "allowed_in": "Raman and infrared", "gruneisen_parameter": 1.43, "slope_cm-1_per_GPa": 4.6, "kinetic_energy_and_motion": "N 69%, Al 31%; stretches Al–N"}, {"frequency_cm-1": 678, "symmetry": "A″", "allowed_in": "Raman and infrared", "gruneisen_parameter": 1.5, "slope_cm-1_per_GPa": 4.9, "kinetic_energy_and_motion": "N 71%, Al 29%; stretches Al–N"}, {"frequency_cm-1": 684, "symmetry": "A″", "allowed_in": "Raman and infrared", "gruneisen_parameter": 1.58, "slope_cm-1_per_GPa": 5.2, "kinetic_energy_and_motion": "N 77%, Al 23%; stretches Al–N"}, {"frequency_cm-1": 685, "symmetry": "A′", "allowed_in": "Raman and infrared", "gruneisen_parameter": 1.36, "slope_cm-1_per_GPa": 4.5, "kinetic_energy_and_motion": "N 82%, Al 18%; stretches Al–N"}, {"frequency_cm-1": 685, "symmetry": "A″", "allowed_in": "Raman and infrared", "gruneisen_parameter": 1.35, "slope_cm-1_per_GPa": 4.4, "kinetic_energy_and_motion": "N 69%, Al 31%; stretches Al–N"}, {"frequency_cm-1": 726, "symmetry": "A′", "allowed_in": "Raman and infrared", "gruneisen_parameter": 1.23, "slope_cm-1_per_GPa": 4.3, "kinetic_energy_and_motion": "N 96%; stretches Ga–N"}, {"frequency_cm-1": 734, "symmetry": "A′", "allowed_in": "Raman and infrared", "gruneisen_parameter": 1.18, "slope_cm-1_per_GPa": 4.1, "kinetic_energy_and_motion": "N 95%; stretches Al–N"}, {"frequency_cm-1": 735, "symmetry": "A′", "allowed_in": "Raman and infrared", "gruneisen_parameter": 1.11, "slope_cm-1_per_GPa": 3.9, "kinetic_energy_and_motion": "N 99%; stretches Al–N"}, {"frequency_cm-1": 736, "symmetry": "A″", "allowed_in": "Raman and infrared", "gruneisen_parameter": 1.17, "slope_cm-1_per_GPa": 4.1, "kinetic_energy_and_motion": "N 98%; stretches Al–N"}, {"frequency_cm-1": 736, "symmetry": "A′", "allowed_in": "Raman and infrared", "gruneisen_parameter": 1.22, "slope_cm-1_per_GPa": 4.3, "kinetic_energy_and_motion": "N 92%; stretches Al–N"}, {"frequency_cm-1": 740, "symmetry": "A″", "allowed_in": "Raman and infrared", "gruneisen_parameter": 1.16, "slope_cm-1_per_GPa": 4.1, "kinetic_energy_and_motion": "N 98%; stretches Al–N"}, {"frequency_cm-1": 755, "symmetry": "A′", "allowed_in": "Raman and infrared", "gruneisen_parameter": 1.11, "slope_cm-1_per_GPa": 4.0, "kinetic_energy_and_motion": "N 93%; stretches Al–N"}], "bulk_modulus_GPa": 209, "percent_change_of_axes_for_1_percent_of_volume": {"a": 0.36, "b": 0.33, "c": 0.33}}, "ground_state": {"method": "r²SCAN", "program": "dft", "energy_above_hull_meV_per_atom": 3, "magnetic_order": "none"}, "notes_on_the_results": {"notes": ["A separate calculation of its harmonic spectrum, by frozen waves, found no imaginary mode at its own wavevectors."]}, "run_times": {"this_property": ["r²SCAN relaxation in a fixed cell, 7 runs (16 atoms, 245 k-points): from 9 s (2 steps) to 21 s (4 steps) on 16 vCPUs, summing to 1.8 min.", "r²SCAN DFPT Γ-point phonons with their ground state, 3 runs (16 atoms, 63 k-points): 21 to 23 s each on 16 vCPUs (AMD EPYC), summing to 66 s.", "Together these used 46 vCPU-minutes."]}}